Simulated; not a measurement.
{"formula": "NaAlSbH", "space_group": "R-3m", "property": "spin–orbit splittings at the band edges", "method": {"name": "r²SCAN with spin–orbit coupling", "program": "dft", "known_error": "In our tests on 11 semiconductors with no atom heavier than tellurium, r²SCAN's split-off energies were typically 5% under the measured ones (in Carrier and Wei, arXiv:cond-mat/0403409), while its gaps are usually too narrow, and its spin splittings have had only one test against measurement (Sakano et al., arXiv:1205.3005)."}, "notes": ["The bands, and so the gap, were made self-consistent with spin–orbit coupling, with no atom moved.", "The crystal has an inversion, which with time reversal keeps every level twofold, so no band's spins are split.", "Coordinates of k are in the reciprocal axes of the conventional cell.", "The remaining notes are on the crystal's structure and ground state.", "The gap in r²SCAN is typically 20 to 30% too narrow, by our tests.", "With spin–orbit coupling a gap in r²SCAN is usually too narrow, so it needn't be nearer the real one than the gap without."], "structure": {"cell": {"a": 4.305, "c": 33.225}, "sites": [["Na", "3a", 0, 0, 0], ["Na", "3b", 0, 0, 0.5], ["Al", "6c", 0, 0, 0.2377], ["Sb", "6c", 0, 0, 0.4], ["H", "6c", 0, 0, 0.188]], "relaxed_in": "r²SCAN", "starting_structure": "a calculated one from the Alexandria database"}, "values": {"r²SCAN_gap_without_the_coupling_eV": 1.93, "r²SCAN_gap_with_the_coupling_eV": 1.74, "valence_top_at": "zone-boundary point k = (0, 0, 1.5)", "conduction_bottom_at": "near k = (0.43, 0, 0.83)", "valence_spin_splitting_meV": 0, "valence_spin_splitting_coefficient_α_eV_Å": 0, "conduction_spin_splitting_meV": 0, "conduction_spin_splitting_coefficient_α_eV_Å": 0}, "ground_state": {"method": "r²SCAN", "program": "dft", "energy_above_hull_meV_per_atom": 0, "magnetic_order": "none"}, "notes_on_the_results": {"notes": ["Without the coupling, neither edge is a threefold level that lies clear of the other bands, so no split-off energy is given."]}, "run_times": {"this_property": ["r²SCAN+SOC single point with band energies (8 atoms, 64 k-points, with a search for the band edges over many further k-points): 6 s on 16 vCPUs (Intel Xeon)."]}}